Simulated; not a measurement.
{"formula": "BaGaF5", "space_group": "P2_12_12_1", "property": "band gap under pressure", "method": {"name": "r²SCAN, from cells of slightly less and more volume with the shape and atoms relaxed, at 0 K", "program": "dft", "known_error": "In our tests of r²SCAN on nine mostly stiff crystals without moments, the gap's dE/d ln V was on average 1.0 eV from the measured one and its dE/dP 7 meV per GPa, though a soft crystal's error per GPa can be many times that."}, "notes": ["The remaining notes are on the crystal's structure and ground state.", "The gap of a halide in r²SCAN is typically 25 to 35% too narrow, by our tests."], "caution": "The crystal's structure or ground state is in some doubt; see the notes after the results.", "structure": {"cell": {"a": 4.93, "b": 5.679, "c": 13.933}, "sites": [["Ba", "4a", 0.2243, 0.1561, 0.1586], ["Ga", "4a", 0.1802, 0.1428, 0.4152], ["F", "4a", 0.0158, 0.8619, 0.002], ["F", "4a", 0.0356, 0.8945, 0.4846], ["F", "4a", 0.1189, 0.648, 0.1701], ["F", "4a", 0.1612, 0.0731, 0.8295], ["F", "4a", 0.1905, 0.6018, 0.8447]], "relaxed_in": "r²SCAN", "starting_structure": "a measured one from the Crystallography Open Database"}, "values": {"gap_slope_with_pressure_meV_per_GPa": 70.3, "gap_slope_with_log_volume_eV": -3.06, "least_direct_gap_slope_with_log_volume_eV": -3.12, "hydrostatic_bulk_modulus_GPa": 43.6}, "ground_state": {"method": "r²SCAN", "program": "dft", "energy_above_hull_meV_per_atom": 0, "band_gap_eV": 7.11, "magnetic_order": "none"}, "notes_on_the_results": {"notes": ["With 2% less and more volume (steps of 0.02 in ln V), and the shape and atoms relaxed, the pressure changes by +0.97 and −0.77 GPa, which is a bulk modulus of 43.6 GPa. Each 1% of volume changes a by 0.66%, b by 0.15% and c by 0.19%.", "The r²SCAN gap changes by +61 meV when squeezed and by −62 meV when stretched, so dE/d ln V is −3.06 eV and dE/dP is 70.3 meV per GPa.", "The least direct gap changes by +62 meV when squeezed and by −63 meV when stretched, so its dE/d ln V is −3.12 eV and its dE/dP is 71.6 meV per GPa.", "The remaining notes are on the crystal's structure and ground state.", "Learned potentials relaxed some other structures of this formula and put them higher, and DFT didn't calculate them, so one may still be lower."]}, "run_times": {"this_property": ["r²SCAN relaxation in a fixed cell, 8 runs (28 atoms, 100 k-points): from 34 s (3 steps) to 56 s (5 steps) on 16 vCPUs (AMD EPYC), summing to 5.9 min.", "r²SCAN single point with band energies, 3 runs (28 atoms, 24 k-points, bands at 36 k-points): 21 to 23 s each on 16 vCPUs (AMD EPYC), summing to 65 s.", "Together these used 1.9 vCPU-hours."]}}